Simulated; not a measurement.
{"formula": "ZnSe", "space_group": "F-43m", "property": "point defect", "of": {"defect": "Ti on Zn's site"}, "method": {"name": "r²SCAN supercell at one k-point, searched from several starting structures in PBEsol, corrected for its size, and set against HSE06's band edges, with the energies of the states that are stable or nearly so from a larger supercell of 128 atoms", "program": "VASP 6.6.1, with our DFT code for the band edges and the permittivity, and pydefect 0.10.1 for the correction", "known_error": "Twenty-nine levels of Ti to Cu, nearly all in tetrahedral semiconductors, were 0.2 eV from measured ones on average, but both in gaps of over 3.5 eV were 0.8 too high; formation energies were 0.5 eV off for Schottky and Frenkel pairs, nearly all in halides, and a like calculation of neutral oxygen vacancies was 0.8 eV off; those tests had no larger supercell. This method failed a later check on 3d metals on a host atom's site, though it would have passed without the cases in Ge. It missed 8 of 35 measured levels, and we allowed at most a fifth. With each missed one put at a band edge, it was off by 19% of the gap on average, and a guess of mid-gap by 23%. That leaves out 10 more, which it hadn't been run for. Of the 19 in hosts other than Ge it missed 1, and was off by 10%, against that guess's 24%."}, "notes": ["Where Ti has a partly filled d or f shell, its levels are less sure, since r²SCAN misplaces such a shell.", "Each charge's spin was chosen at a k-point that splits degenerate levels, and in PBEsol unless another came close there, so a higher one may be the true one. Only the nearest neighbours are listed, so longer bonds may be left out. HSE06 often makes so wide a gap too narrow, by a few tenths of an eV or, in the widest, by over 2 eV, so levels may lie further from one edge or both than is given, and one just inside the true gap may be missed. The edges' error also passes into the formation energies of charged states, and of those with a shallow or localised carrier.", "The remaining notes are on the crystal's structure and ground state.", "The gap in r²SCAN is typically 20 to 30% too narrow, by our tests."], "caution": "Some of these results are doubtful; see the notes after them.", "structure": {"cell": {"a": 5.666}, "sites": [["Zn", "4a", 0, 0, 0], ["Se", "4c", 0.25, 0.25, 0.25]], "relaxed_in": "r²SCAN", "starting_structure": "a measured one from the Crystallography Open Database"}, "values": {"host_band_gap_eV": 2.42, "stable_charges": [2, 1, 0], "transition_levels": [{"charges": "+2/+1", "above_valence_band_eV": 0.66, "below_conduction_band_eV": 1.76}, {"charges": "+1/0", "above_valence_band_eV": 1.47, "below_conduction_band_eV": 0.95}], "formation_energy_with_fermi_level_at_valence_band_top_eV": {"+2": -1.01, "+1": -0.35, "0": 1.12}, "formation_energy_with_fermi_level_in_mid_gap_eV": 0.86, "growth_for_these_energies": {"favours_the_defect": "most", "chemical_potentials_from_elements_at_0_K_eV": {"Ti": -0.94, "Zn": -0.01}, "in_equilibrium_with": ["solid Ti₃Se₄ from the Materials Project", "solid TiZn₁₆ from the Materials Project"]}, "unpaired_electrons": {"+2": 0, "+1": 1, "0": 2}, "capture_of_a_carrier": {"charge_before": 0, "captures": "hole", "zero_phonon_line_eV": 1.47, "relaxation_energy_eV": 0.31, "mean_phonon_energy_meV": 24, "huang_rhys_factor": 12.6, "classical_barrier_to_nonradiative_capture_eV": 1.09, "emission_peak_if_radiative_eV": 1.16, "emission_width_at_300_K_eV": 0.31}}, "measured": ["Measured on ZnSe (F-43m): defect level above the valence band 1.75 eV (for Ti, donor (0/+), substitutional on cation site)."], "ground_state": {"method": "r²SCAN", "program": "our DFT code", "energy_above_hull_meV_per_atom": 0, "magnetic_order": "none"}, "notes_on_the_results": {"notes": ["Charges from +2 to −4 were calculated, in a supercell of 54 atoms whose images lie 12.0 Å apart. There, at one mean-value k-point, away from Γ, VASP relaxed 33 defect structures with PBEsol, and then, with r²SCAN, the best at each charge that the defect held. A relaxation stops, often at its first step in the second functional, once it is predicted to gain under 4 meV more in the first or 8 meV in the second, and that gain is counted. One that runs out of steps may have up to 50 meV left. The size correction (after Kumagai and Oba) uses a static permittivity of 9.5.", "Aligned by the mean electrostatic potential, HSE06's valence-band top lies 0.33 eV below r²SCAN's, and its conduction-band bottom 0.22 eV above r²SCAN's, whose gap is 1.86 eV with the supercell's settings. Unless it is said below, a deep level stays put while those edges move, so its depth changes by that edge's shift.", "With r²SCAN, VASP also relaxed the states that are stable or nearly so in a larger supercell, of 128 atoms whose images lie 16.0 Å apart, and corrected them likewise. That changed their energies by −0.01 eV at +2, +0.02 eV at +1 and 0.00 eV at 0. The results include those changes, while the structures, the relaxation that follows a capture and any other state's energy are the first cell's. Counting from the valence-band top, the first cell alone gave (+2/+1) at 0.62 eV; (+1/0) at 1.49 eV.", "At a charge of +2, it has 4 Se at 2.42 Å, where Zn had 4 Se at 2.45 Å. At a charge of +1, with one unpaired electron and 89% of the atoms' spin on one Ti, it has 4 Se at 2.50 Å, where Zn had 4 Se at 2.45 Å. At a charge of 0, with two unpaired electrons and 91% of the atoms' spin on one Ti, it has 4 Se at 2.56 Å, where Zn had 4 Se at 2.45 Å.", "At a charge of 0 the defect can capture a hole from the valence-band top, which frees 1.47 eV. The atoms then move, by 1.8 amu^½ Å in mass-weighted distance, and give 0.31 eV to phonons, so the emission peaks at 1.16 eV. Of that relaxation, 0.10 eV is the correction for the cell's size, mostly for the ions' polarisation beyond it. The motion and its forces are only those within the cell. By the forces that set off that motion, the phonons' mean energy is 24 meV, and so the Huang–Rhys factor is 13. That makes the band 0.20 eV wide at half its height in the cold, and 0.31 eV at 300 K. The two states' parabolas cross 1.1 eV up, which is the classical barrier to capture without light. Any error in HSE06's gap passes into these energies. Stiff modes rule the phonons' mean energy, so the Huang–Rhys factor is a lower bound. This isn't the light of a transition within Ti's own d or f shells, which wasn't calculated. In our tests in GaN, this method's emission peaks were 0.15 to 0.9 eV too low.", "These numbers aren't settled, and are only for information. With the Fermi level at the valence-band top, the formation energy came out at 16.77 eV at a charge of −4.", "With the Fermi level at the valence-band top, the formation energy is 4.66 eV at a charge of −1 and 8.56 eV at −2. By these runs those charges are never stable, and in a larger cell the defect may not keep them.", "With the Fermi level less than 0.50 eV above the valence-band top its energy is below zero, so it would form until it had pushed the Fermi level back.", "The functionals r²SCAN, HSE06 and DD-RSH-CAM agree that this defect can turn positive (a donor level), and that it is stable at a charge of +2, +1 and 0. A level counts here however deep it is, and needn't dope the crystal. Of the levels that can be compared, (+2/+1) differs most: r²SCAN, HSE06 and DD-RSH-CAM put it 27%, 15% and 4% of the way up their gaps, and differ by 23% of the gap. These results aren't independent: each hybrid starts from r²SCAN's structures and spins and tries no other charge, and r²SCAN takes HSE06's band edges.", "Across a series of dopants on Zn's site in this crystal, r²SCAN, HSE06 and DD-RSH-CAM mostly agree on the trend of the levels that all three give as values. Among 9 dopants, 42 pairs of those levels have the same charges and lie at least 5% of the gap apart in some functional, and all three put 40 of these pairs in the same order. That leaves out any level that one of them doesn't settle, on which they may agree less. On whether a dopant can turn positive, negative, both or neither anywhere in the gap, they agree for 8 of the 11 whose stable charges all three give."]}, "run_times": {"this_property": ["Our DFT code, r²SCAN single point (2 atoms, 6×6×6 k-mesh): 4 s on 4 vCPUs (Intel Xeon).", "Our DFT code, HSE06 single point (2 atoms, 6×6×6 k-mesh): 4 s on 16 vCPUs (Intel Xeon).", "Our DFT code, r²SCAN single point with band energies (2 atoms, 7×7×7 k-mesh, bands at 4 k-points): 4 s on 4 vCPUs (Intel Xeon).", "Our DFT code, r²SCAN DFPT Γ-point phonons, permittivity and Born charges with their ground state (2 atoms, 7×7×7 k-mesh, 10×10×10 k-mesh for the density and further k-points of its own for the field's response): 21 s on 4 vCPUs (Intel Xeon).", "pydefect, finite-size charge corrections, 36 runs: 1 to 3 s each on 4 vCPUs (AMD EPYC), summing to 78 s.", "Its runs, timed or not, include those on the perfect crystal, and any on an element, but not those behind its hull of competing phases."]}}